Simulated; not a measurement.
{"material": "amorphous SiO₂/largely crystalline HfO₂ with an oxide layer of 50% C and 50% Ca", "family": "dipole layers between amorphous silica and largely crystalline hafnia", "design": {"dopant": "C", "codopant": "Ca", "share": 50}, "added_cations_1e14_per_cm2": {"C": 3.63, "Ca": 3.63}, "method": "Learned potentials made this structure. NEP89 quenched the two films, and PET-MAD relaxed them, and then, with every mass set to 25 u, melted the middle of the stack at 5000 K, held it at 3200 K for 4.5 ps, cooled it to 1400 K in 9 ps and then to 100 K, and relaxed it. r²SCAN at 500 eV (PAW, Γ point, dipole correction) then relaxed it for up to 12 steps, towards 0.12 eV/Å. Atoms tagged 0 stayed where the potentials put them, and those tagged 2 moved as one body. The undoped stacks' and crystalline oxides' values were calculated beforehand in the DFT code, with the same PAW files. A threshold shift is the vacuum step of a blank, which is the same stack with a layer of HfO₂, less this stack's. In trials with C alone, no chain of bonds joined the silica to the hafnia in 12 of 16 cells. The shift of such a cell is that of two separate faces with the oxide between them, and not of a bonded gate stack. About half of the carbon was free CO₂.", "check_against_measurements": "This method missed its check: for six elements, differences between mean shifts were 0.32 V off, where 0.25 was allowed and predicting no change gives 0.44. That supports a large change's direction, and not its size. The other quantities are unchecked. No measured shift was compared for C. No measured shift was compared for Ca.", "limits": "There is no silicon channel, gate metal or fixed charge, and the layer was put at the interface by hand. The potentials have no explicit long-range electrostatics. PET-MAD's energies favour large dipoles more than r²SCAN's do, so it probably exaggerates differences between layers. The slab's free faces can set its gap. The melt's height is fixed by an assumed volume for each oxide, which the added thickness mostly repeats.", "note": "This is one small glass. Its step scatters from glass to glass by 0.6 to 1.2 V, depending on the layer, so only the mean of many is a prediction. A state's shares are as the DFT code divides it among the atoms, and another division would give other shares.", "zero_of_the_shifts": "The blank only adds HfO₂ to HfO₂, which should shift nothing, yet its vacuum step lies 0.26 ± 0.05 V from that of the stack with no layer, for an unknown cause. So the zero of these shifts is unsure by about that much, and those from the blank were mostly more negative than the measured ones.", "threshold_shift_of_all_cells_V": {"mean": -0.777, "standard_error": 0.092, "cells": 124, "mean_from_the_stack_with_no_layer": -0.517}, "r2SCAN": {"vacuum_step_hafnia_less_silica_eV": -0.038, "slab_gap_eV": 4.16, "highest_filled_state_shares": {"O": 0.95, "Si": 0.0, "Hf": 0.05, "C": 0.0, "Ca": 0.0}, "lowest_empty_state_shares": {"O": 0.68, "Si": 0.18, "Hf": 0.02, "C": 0.05, "Ca": 0.06}, "threshold_shift_V": -1.486, "largest_force_left_eV_per_angstrom": 2.544, "dopants": {"C": {"effective_coordination_number": 2.48, "oxygen_bond_angstrom": 1.235, "share_of_its_oxygens_on_Si": 0.0, "share_of_its_oxygens_on_Hf": 0.2}, "Ca": {"effective_coordination_number": 4.5, "oxygen_bond_angstrom": 2.339, "share_of_its_oxygens_on_Si": 0.19, "share_of_its_oxygens_on_Hf": 0.44}}, "Si_O_Si_bridges": 47, "oxygens_on_one_Si": 2, "O_O_bonds": 0}, "structure_from_the_learned_potentials": {"cell_angstrom": [10.5, 10.5, 30.0], "elements": "O Si Si O O O Si O O O O Si O Si Si O Si Si O O O Si Si O O O O O O O O O Si O O O Si Si O O O Si O O O O Si O Si O Si O O O O Si O O Si Si O O Si Si O O Si O Si O O O Hf O O Hf O O Hf O O O Hf Hf Hf O O Hf O O Hf O O Hf O O O Hf O O O O O O Hf Hf O O O O O O O O O O O Hf Hf O O O O O O Hf Hf O O Hf O O Hf Hf Hf O O O O Hf O Hf Hf Hf O O C O Ca Ca O C C O Ca O O O O O Ca C O O", "tags": "11011110011110101111101110110111100101000000001100000110011111001001000012212211222112212211122211111112211121121222122111212212221122222111122111111111111111111111", "positions_angstrom": [[1.658, 2.64, 9.839], [1.842, 8.153, 9.645], [0.545, 3.571, 9.085], [0.772, 2.249, 12.315], [10.332, 4.397, 10.303], [8.467, 2.73, 12.098], [4.923, 2.638, 11.847], [4.433, 6.752, 5.498], [5.133, 9.379, 5.994], [8.298, 9.712, 10.759], [4.862, 5.488, 9.74], [9.623, 5.659, 11.051], [9.34, 0.456, 12.874], [8.955, 9.348, 7.134], [5.462, 10.397, 13.452], [5.259, 4.156, 5.554], [0.304, 7.978, 12.267], [8.403, 9.696, 12.378], [1.069, 7.372, 16.704], [5.148, 2.23, 10.267], [8.374, 5.245, 12.04], [8.358, 6.497, 8.388], [3.805, 9.98, 11.194], [6.001, 3.793, 12.277], [3.352, 3.094, 11.947], [4.256, 7.725, 7.935], [8.99, 6.594, 9.879], [0.183, 6.353, 12.047], [6.817, 6.023, 8.312], [5.27, 1.406, 12.839], [9.242, 8.37, 12.762], [6.943, 9.776, 13.087], [5.819, 0.899, 9.571], [9.848, 2.943, 8.111], [9.446, 10.3, 8.349], [4.208, 9.531, 12.715], [4.066, 5.213, 5.932], [2.103, 2.212, 11.338], [5.896, 3.523, 7.964], [5.955, 1.586, 6.039], [10.474, 4.151, 5.821], [6.244, 3.152, 6.418], [1.408, 8.662, 8.172], [2.59, 8.597, 5.931], [10.284, 9.016, 6.209], [8.441, 7.936, 7.708], [7.496, 3.948, 11.643], [9.85, 1.291, 10.422], [6.064, 0.06, 6.652], [7.864, 3.404, 6.232], [1.165, 8.214, 6.638], [2.559, 4.74, 5.484], [1.379, 4.453, 7.988], [7.4, 1.191, 9.454], [2.718, 0.695, 11.39], [1.242, 4.994, 6.436], [0.971, 6.608, 6.467], [2.456, 6.633, 9.485], [9.749, 1.746, 11.975], [8.763, 0.349, 9.69], [5.28, 10.271, 10.598], [7.222, 4.11, 10.056], [9.262, 3.897, 6.896], [3.867, 6.323, 8.725], [3.127, 8.931, 10.233], [5.434, 0.229, 8.152], [4.122, 8.143, 6.337], [0.638, 8.414, 10.696], [6.134, 4.733, 9.026], [9.126, 5.378, 7.538], [7.634, 10.082, 6.495], [3.843, 5.244, 7.531], [3.834, 2.319, 19.282], [5.535, 7.65, 22.699], [5.534, 10.373, 22.505], [0.223, 2.294, 19.002], [9.034, 7.649, 22.697], [7.286, 5.163, 24.46], [0.331, 7.569, 19.314], [0.311, 3.743, 20.432], [9.037, 10.372, 22.506], [0.284, 2.722, 24.51], [9.035, 3.87, 24.087], [9.006, 4.928, 20.337], [7.273, 2.332, 19.291], [3.784, 5.164, 24.46], [9.033, 2.399, 22.697], [3.74, 7.54, 19.24], [3.784, 7.972, 24.512], [7.284, 2.722, 24.516], [9.078, 10.148, 20.288], [9.0, 1.065, 18.84], [9.084, 6.343, 18.847], [9.036, 9.119, 24.089], [0.285, 7.971, 24.512], [0.286, 10.414, 24.463], [3.296, 7.136, 16.981], [2.066, 4.817, 20.424], [5.508, 6.304, 18.885], [2.029, 3.267, 15.541], [7.296, 6.251, 20.774], [7.316, 9.017, 20.272], [0.263, 1.027, 20.766], [0.284, 5.164, 24.46], [2.035, 3.869, 24.087], [7.241, 7.504, 18.884], [3.786, 6.255, 20.842], [5.534, 1.036, 18.892], [7.284, 10.412, 24.463], [3.792, 1.015, 20.85], [5.555, 3.5, 18.837], [9.036, 5.123, 22.503], [7.276, 3.729, 20.727], [2.035, 10.372, 22.506], [5.535, 5.124, 22.504], [5.535, 2.398, 22.7], [7.299, 1.0, 20.842], [5.535, 3.87, 24.087], [7.284, 6.534, 22.987], [2.299, 3.61, 18.711], [8.902, 3.536, 18.803], [0.268, 8.996, 20.731], [2.035, 2.398, 22.698], [7.298, 7.812, 16.917], [3.785, 2.722, 24.513], [3.784, 1.283, 22.988], [5.572, 4.916, 20.378], [7.285, 7.971, 24.514], [2.034, 5.123, 22.504], [2.035, 9.119, 24.088], [3.826, 3.718, 20.735], [9.372, 8.845, 18.579], [0.284, 6.534, 22.986], [5.536, 9.12, 24.089], [0.283, 1.283, 22.987], [2.034, 7.65, 22.696], [3.785, 10.413, 24.464], [0.386, 2.796, 16.959], [2.062, 1.109, 18.908], [2.029, 10.187, 20.378], [3.801, 9.004, 20.671], [7.284, 1.284, 22.989], [3.784, 6.534, 22.986], [5.53, 10.105, 20.312], [4.88, 7.066, 14.346], [1.097, 1.23, 15.518], [2.27, 7.87, 16.577], [5.31, 8.787, 18.655], [1.854, 5.002, 16.994], [5.235, 8.602, 16.35], [3.932, 6.536, 12.298], [8.866, 4.761, 15.535], [1.2, 2.401, 15.971], [5.071, 10.306, 14.971], [9.344, 8.227, 16.381], [8.205, 3.833, 15.387], [2.515, 8.975, 16.059], [9.537, 5.707, 15.677], [1.957, 6.204, 18.986], [2.029, 8.729, 18.926], [2.324, 10.278, 14.266], [4.402, 6.808, 13.311], [0.246, 6.246, 20.884], [1.312, 8.57, 13.314]]}, "structure_after_r2SCAN": {"cell_angstrom": [10.5, 10.5, 30.0], "elements": "O Si Si O O O Si O O O O Si O Si Si O Si Si O O O Si Si O O O O O O O O O Si O O O Si Si O O O Si O O O O Si O Si O Si O O O O Si O O Si Si O O Si Si O O Si O Si O O O Hf O O Hf O O Hf O O O Hf Hf Hf O O Hf O O Hf O O Hf O O O Hf O O O O O O Hf Hf O O O O O O O O O O O Hf Hf O O O O O O Hf Hf O O Hf O O Hf Hf Hf O O O O Hf O Hf Hf Hf O O C O Ca Ca O C C O Ca O O O O O Ca C O O", "tags": "11011110011110101111101110110111100101000000001100000110011111001001000012212211222112212211122211111112211121121222122111212212221122222111122111111111111111111111", "positions_angstrom": [[1.672, 2.668, 9.858], [1.846, 8.124, 9.637], [0.545, 3.571, 9.085], [0.79, 2.224, 12.308], [10.292, 4.373, 10.286], [8.501, 2.721, 12.084], [4.952, 2.538, 11.904], [4.433, 6.752, 5.498], [5.133, 9.379, 5.994], [8.36, 9.658, 10.756], [4.864, 5.494, 9.739], [9.596, 5.634, 11.04], [9.339, 0.442, 12.863], [8.955, 9.348, 7.134], [5.514, 10.267, 13.459], [5.259, 4.156, 5.554], [0.359, 7.9, 12.248], [8.462, 9.646, 12.378], [1.511, 6.413, 16.044], [5.17, 2.172, 10.308], [8.346, 5.233, 12.03], [8.358, 6.497, 8.388], [3.811, 9.922, 11.194], [6.018, 3.714, 12.314], [3.382, 3.004, 12.004], [4.256, 7.725, 7.935], [8.979, 6.59, 9.879], [0.188, 6.286, 12.021], [6.817, 6.023, 8.312], [5.321, 1.302, 12.888], [9.32, 8.334, 12.765], [6.987, 9.675, 13.042], [5.83, 0.849, 9.592], [9.848, 2.943, 8.111], [9.446, 10.3, 8.349], [4.231, 9.469, 12.703], [4.066, 5.213, 5.932], [2.128, 2.167, 11.342], [5.896, 3.523, 7.964], [5.955, 1.586, 6.039], [10.474, 4.151, 5.821], [6.244, 3.152, 6.418], [1.408, 8.662, 8.172], [2.59, 8.597, 5.931], [10.284, 9.016, 6.209], [8.441, 7.936, 7.708], [7.494, 3.917, 11.648], [9.869, 1.272, 10.415], [6.064, 0.06, 6.652], [7.864, 3.404, 6.232], [1.165, 8.214, 6.638], [2.559, 4.74, 5.484], [1.379, 4.453, 7.988], [7.41, 1.143, 9.479], [2.748, 0.66, 11.27], [1.242, 4.994, 6.436], [0.971, 6.608, 6.467], [2.439, 6.602, 9.454], [9.772, 1.721, 11.97], [8.782, 0.318, 9.706], [5.285, 10.204, 10.584], [7.194, 4.091, 10.066], [9.262, 3.897, 6.896], [3.867, 6.323, 8.725], [3.147, 8.852, 10.243], [5.434, 0.229, 8.152], [4.122, 8.143, 6.337], [0.642, 8.373, 10.681], [6.134, 4.733, 9.026], [9.126, 5.378, 7.538], [7.634, 10.082, 6.495], [3.843, 5.244, 7.531], [4.077, 1.158, 18.899], [5.772, 6.448, 22.315], [5.77, 9.171, 22.122], [0.411, 1.127, 18.692], [9.271, 6.447, 22.314], [7.523, 3.961, 24.076], [0.578, 6.414, 18.977], [0.566, 2.565, 20.06], [9.274, 9.17, 22.122], [0.52, 1.52, 24.126], [9.271, 2.668, 23.703], [9.22, 3.788, 19.975], [7.496, 1.171, 18.937], [4.02, 3.962, 24.076], [9.269, 1.197, 22.314], [3.991, 6.357, 18.808], [4.02, 6.77, 24.128], [7.521, 1.52, 24.132], [9.334, 8.973, 19.924], [9.218, -0.082, 18.478], [9.296, 5.243, 18.502], [9.272, 7.917, 23.705], [0.522, 6.769, 24.128], [0.522, 9.212, 24.079], [3.64, 5.904, 16.571], [2.314, 3.654, 20.013], [5.784, 5.131, 18.476], [2.101, 1.629, 15.19], [7.516, 5.073, 20.402], [7.581, 7.835, 19.851], [0.489, -0.16, 20.39], [0.52, 3.962, 24.076], [2.272, 2.667, 23.703], [7.467, 6.368, 18.446], [4.006, 5.066, 20.406], [5.776, -0.165, 18.48], [7.521, 9.21, 24.079], [4.04, -0.182, 20.449], [5.793, 2.328, 18.47], [9.273, 3.921, 22.119], [7.495, 2.55, 20.375], [2.272, 9.17, 22.122], [5.772, 3.922, 22.12], [5.772, 1.196, 22.316], [7.522, -0.194, 20.461], [5.772, 2.668, 23.703], [7.521, 5.332, 22.603], [2.602, 2.48, 18.282], [9.116, 2.396, 18.474], [0.532, 7.806, 20.414], [2.272, 1.196, 22.314], [7.661, 7.002, 16.562], [4.021, 1.52, 24.129], [4.021, 0.081, 22.604], [5.811, 3.748, 19.996], [7.522, 6.769, 24.13], [2.27, 3.921, 22.12], [2.272, 7.917, 23.704], [4.055, 2.525, 20.363], [9.764, 7.788, 18.217], [0.52, 5.332, 22.602], [5.772, 7.918, 23.705], [0.52, 0.081, 22.603], [2.271, 6.448, 22.312], [4.021, 9.211, 24.08], [0.488, 1.87, 16.666], [2.272, -0.034, 18.538], [2.283, 9.002, 19.992], [4.044, 7.808, 20.265], [7.52, 0.082, 22.605], [4.021, 5.332, 22.602], [5.772, 8.932, 19.938], [5.422, 6.789, 13.942], [0.85, -0.153, 15.746], [2.745, 6.765, 16.105], [5.558, 7.621, 18.282], [2.032, 3.812, 16.558], [5.621, 8.036, 16.098], [3.747, 6.261, 12.375], [9.028, 3.801, 15.646], [1.142, 1.086, 15.834], [5.213, 10.018, 14.982], [9.75, 7.636, 16.034], [8.107, 3.077, 15.653], [3.21, 7.894, 15.731], [9.961, 4.542, 15.587], [2.137, 5.028, 18.529], [2.272, 7.558, 18.535], [2.66, 9.688, 14.525], [4.546, 6.536, 13.165], [0.494, 5.045, 20.502], [1.409, 8.388, 13.28]]}, "run_times": ["melt and quench of 2 cells with the learned potential PET-MAD, 64 runs (164 atoms): 2,156 to 4,932 s each on 4 vCPUs (AMD EPYC, Intel Xeon).", "r²SCAN relaxation, 125 runs (164 atoms): 141 to 1,114 s each on 16 vCPUs (AMD EPYC, Intel Xeon).", "HSE06 single point, 4 runs (164 atoms): 451 to 696 s each on 16 vCPUs (AMD EPYC)."]}